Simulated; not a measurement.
{"formula": "Cs4BaCa3F12", "space_group": "Im-3m", "property": "refractive index and optical absorption", "method": {"name": "r²SCAN by independent particles, moved to HSE06's gap, without excitons, local fields, phonons or spin–orbit coupling", "program": "dft", "known_error": "In our tests on 54 crystals with direct gaps over 1.2 eV, it missed the refractive index measured below the gap by 3% on average, while Abbe numbers were about a quarter too high, and absorption near the edge was often only half the measured."}, "notes": ["The onsets rest on HSE06's gap, which is too narrow in such halides, and leave out excitons, which lower a real edge and so take back part of that error. In our tests on five, that gap lay from 1.5 eV under the measured edge of absorption to 0.3 above it.", "The remaining notes are on the crystal's structure and ground state.", "The gap of a halide in r²SCAN is typically 25 to 35% too narrow, by our tests."], "structure": {"cell": {"a": 9.308}, "sites": [["Cs", "8c", 0.25, 0.25, 0.25], ["Ba", "2a", 0, 0, 0], ["Ca", "6b", 0, 0.5, 0.5], ["F", "12d", 0.25, 0, 0.5], ["F", "12e", 0.2668, 0, 0]], "relaxed_in": "r²SCAN", "starting_structure": "a calculated one from the Alexandria database"}, "values": {"refractive_index_at_long_wavelengths": 1.49, "electronic_permittivity": 2.23, "refractive_index_at_589_nm": 1.5, "abbe_number": 86, "onset_of_direct_absorption_at_1_per_μm_eV": 8.66, "onset_above_band_gap_eV": 0.07, "onset_of_direct_absorption_at_10_per_μm_eV": 9.78, "direct_absorption_at_589_nm_per_μm": 0, "efficiency_of_an_ideal_solar_cell_0.5_μm_thick_by_direct_absorption_percent": 0.0}, "ground_state": {"method": "r²SCAN", "program": "dft", "energy_above_hull_meV_per_atom": 38, "magnetic_order": "none"}, "notes_on_the_results": {"notes": ["Every transition is moved up by 1.17 eV, which makes the least direct gap 8.61 eV, as in HSE06. That is also its band gap, to within 0.02 eV. The calculated cell is nearly 4 copies of a smaller one, whose bands it folds together, so the least direct gap here may be an indirect gap of that smaller cell.", "The transition across r²SCAN's least direct gap, at Γ in this cell's folded zone, is allowed: its Kane energy 2|p|²/m is 2.99 eV, as a mean over polarisations. That is summed over the 3 transitions within about 0.03 eV of the lowest.", "Up to 16 eV, the mean ε₂, smoothed by 0.1 eV, has peaks of 3.3 at 10.9 eV and 4.7 at 15.4 eV."]}, "run_times": {"this_property": ["HSE06 single point with band energies (20 atoms, 3×3×3 k-mesh, bands at 3 k-points): 27 s on 16 vCPUs (Intel Xeon).", "r²SCAN single point with independent-particle optics (20 atoms, 4×4×4 k-mesh, 190 bands, k·p interpolation between the k-points): 1.9 min on 4 vCPUs (Intel Xeon).", "r²SCAN single point with independent-particle optics (20 atoms, 4×4×4 k-mesh, 1 k-point for the optics, 76 empty bands): 28 s on 4 vCPUs (Intel Xeon).", "Together these used 17 vCPU-minutes."]}}